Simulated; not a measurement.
{"formula": "Hf4Ru2In5", "space_group": "P2/m", "property": "electric field gradients and quadrupole couplings", "method": {"name": "r²SCAN", "program": "dft", "known_error": "In our tests on 74 crystals, 83 quadrupole couplings of various elements lay typically 10% from the measured ones, and within 25% four times in five, though small ones can be far off."}, "notes": ["The gradients are for atoms at rest. Vzz is the tensor's principal value of largest size. A coupling is the size of eQVzz/h, for the isotope's tabulated quadrupole moment Q (Stone, IAEA, INDC(NDS)-0833, 2021). A site's number counts its element's sites in the structure's order.", "Spin–orbit coupling is left out, which can move the gradients at and beside Hf and In. In our tests it moved some heavy elements' by next to nothing, and Bi's in Bi₂Se₃ by over half."], "caution": "Some of these results are doubtful; see the notes after them.", "values": {"sites": {"Hf1": {"Vzz_1e21_V_per_m2": -12.1, "asymmetry": 0.79, "isotope": "177Hf", "quadrupole_coupling_size_MHz": 984, "highest_NQR_line_MHz": 197}, "Hf2": {"Vzz_1e21_V_per_m2": 20.7, "asymmetry": 0.65, "isotope": "177Hf", "quadrupole_coupling_size_MHz": 1686, "highest_NQR_line_MHz": 345}, "Ru": {"Vzz_1e21_V_per_m2": 7.99, "asymmetry": 0.47, "isotope": "101Ru", "quadrupole_coupling_size_MHz": 88.9, "highest_NQR_line_MHz": 25.6}, "In1": {"Vzz_1e21_V_per_m2": -16.1, "asymmetry": 0.77, "Vzz_axis": "at 58° to its shortest bond (to In)", "isotope": "115In", "quadrupole_coupling_size_MHz": 301, "highest_NQR_line_MHz": 47.7}, "In2": {"Vzz_1e21_V_per_m2": -13.3, "asymmetry": 0.35, "Vzz_axis": "at 16° to its shortest bond (to Ru)", "isotope": "115In", "quadrupole_coupling_size_MHz": 249, "highest_NQR_line_MHz": 41.1}, "In3": {"Vzz_1e21_V_per_m2": -13.0, "asymmetry": 0.46, "Vzz_axis": "towards a neighbouring Ru", "isotope": "115In", "quadrupole_coupling_size_MHz": 242, "highest_NQR_line_MHz": 39.6}}}, "structure": {"cell": {"a": 7.623, "b": 3.22, "c": 9.386, "beta": 93.56}, "sites": [["Hf", "2m", 0.2985, 0, 0.5647], ["Hf", "2m", 0.3086, 0, 0.1475], ["Ru", "2n", 0.417, 0.5, 0.3568], ["In", "1b", 0, 0.5, 0], ["In", "2n", 0.0357, 0.5, 0.333], ["In", "2n", 0.3462, 0.5, 0.8636]], "relaxed_in": "r²SCAN", "starting_structure": "a calculated one from the Alexandria database"}, "ground_state": {"method": "r²SCAN", "program": "dft", "energy_above_hull_meV_per_atom": 57, "magnetic_order": "none"}, "notes_on_the_results": {"notes": ["By Löwdin's projections, In1's p orbital along the axis of Vzz holds 0.89 electrons, and the two across it 0.65 each on average; In2's p orbital along the axis of Vzz holds 0.88 electrons, and the two across it 0.69 each on average; In3's p orbital along the axis of Vzz holds 0.85 electrons, and the two across it 0.70 each on average. These counts move charge from anions to cations, so they compare only between sites with like neighbours, and to about 0.03 electron. In our tests such counts followed large changes of a gradient, but not always those of about 10%.", "At Hf1, Hf2 and Ru, a coarser mesh of k-points may change the gradient by up to a quarter, or by 0.04 × 10²¹ V/m² where it is small."]}, "run_times": {"this_property": ["r²SCAN single point with electric field gradients, 2 runs (11 atoms): 40 s (400 k-points) and 64 s (780 k-points) on 16 vCPUs (Intel Xeon).", "r²SCAN single point (11 atoms, 400 k-points): 49 s on 16 vCPUs (Intel Xeon).", "Together these used 41 vCPU-minutes."]}}